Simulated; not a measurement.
{"formula": "Pt2CoGa", "space_group": "I4/mmm", "property": "relaxed structure and formation energy", "method": {"name": "r²SCAN", "program": "our DFT code", "known_error": "On magnetic metals in our tests, it missed measured formation enthalpies by 0.08 eV per atom and volumes by 2% on average. Its competing phases and elements may have used one too. Put on one zero, their energies agreed within 0.13 meV per atom in nine of ten, but about one magnetic run in fifty ended in another state."}, "notes": ["A learned potential took the relaxation's first steps, and DFT finished it. No distortion of lower symmetry was looked for, except any that an order of spins or orbitals brings, so the crystal may be unstable against one.", "The values with spin–orbit coupling rest on a further run, with no atom moved and the spins started along c. All the others leave it out. In our tests on six compounds, our DFT code and VASP differed by 0.01 eV per atom on average in the coupling's effect on the formation energy.", "The hull is built from a list of measured and predicted phases of these elements, in the same method. Most of those were relaxed by a learned potential and then loosely by DFT, which in a few left the potential's cell as it was.", "In our tests the cohesive energies of 22 transition metals missed by 0.4 eV per atom on average, and a compound carries its elements' errors in proportion.", "The states at the Fermi level are averaged over about 0.1 eV.", "The formation energy is relative to fcc Pt, ferromagnetic fcc Co (lower in r²SCAN than its usual form) and α-Ga.", "r²SCAN puts the magnetic metals Cr, Fe and Co too low in energy beside many of their compounds, so one that has been made can seem unstable, most of all where that element is among its competing phases. In our tests, the formation energies of CoSb, Co₂P, Zr₂Co, HfCo₂, FeGe, FeSi and Cr₃Si lay about 0.1 to 0.2 eV per atom above measured ones, but those of Pt's alloys with Cr or Fe (CrPt₃, FePt, FePt₃ and Fe₃Pt) lay about as far below.", "r²SCAN can give a metal moments that are too large, or that the real one lacks, and can choose the wrong order."], "values": {"formation_energy_eV_per_atom": -0.444, "energy_above_hull_meV_per_atom": 2, "cohesive_energy_eV_per_atom": 5.18, "band_gap_eV": 0.0, "states_at_fermi_level_per_eV_per_atom": 0.25, "unenhanced_sommerfeld_coefficient_mJ_per_K2_per_mol_of_atoms": 0.58, "density_g_per_cm3": 15.44, "volume_Å3_per_atom": 13.95, "magnetic_order": "ferromagnetic", "kind_of_order_is_decided_in_this_method": true, "net_moment_μB_per_formula_unit": 2.19, "formation_energy_with_spin_orbit_eV_per_atom": -0.418, "band_gap_with_spin_orbit_eV": 0.0, "states_at_fermi_level_with_spin_orbit_per_eV_per_atom": 0.25, "dimensions_of_bonding": 3, "is_polar": false, "nearest_neighbours_Å": {"Pt–Co": 2.67, "Pt–Ga": 2.67}, "neighbours": {"Pt": "4 Co at 2.67 Å, 4 Ga at 2.67 Å and 4 Pt at 2.78 Å [cuboctahedron]", "Co": "8 Pt at 2.67 Å and 4 Ga at 2.78 Å [cuboctahedron]", "Ga": "8 Pt at 2.67 Å and 4 Co at 2.78 Å [cuboctahedron]"}, "shortest_distances_of_other_pairs_Å": {"Co–Co": 3.93, "Ga–Ga": 3.93}, "lowest_mixture_of_other_formulas": [{"formula": "Pt3Ga2", "space_group": "P6_3/mmc", "share_of_atoms": 0.417, "formation_energy_eV_per_atom": -0.632, "structure_is_by_analogy": true}, {"formula": "Co3Pt", "space_group": "P6_3/mmc", "share_of_atoms": 0.333, "formation_energy_eV_per_atom": -0.117, "structure_is_from": "the Materials Project"}, {"formula": "Pt2Ga", "space_group": "Pnma", "share_of_atoms": 0.25, "formation_energy_eV_per_atom": -0.576, "structure_is_by_analogy": true}], "energy_above_that_mixture_meV_per_atom": 2}, "structure": {"cell": {"a": 3.925, "c": 7.243}, "sites": [["Pt", "4d", 0, 0.5, 0.25], ["Co", "2a", 0, 0, 0], ["Ga", "2b", 0, 0, 0.5]], "relaxed_in": "r²SCAN", "before_relaxation": {"source": "a calculated one from the Alexandria database", "space_group": "I4/mmm", "cell": {"a": 3.925, "c": 7.377}, "sites": [["Pt", "4d", 0, 0.5, 0.25], ["Co", "2a", 0, 0, 0], ["Ga", "2b", 0, 0, 0.5]]}}, "notes_on_the_results": {"notes": ["Another structure of this formula, one built by analogy in space group Fm-3m, lies 124 meV per atom above the crystal."]}, "run_times": {"relaxation_and_ground_state": ["The learned potential PET-OMat, first guess at the structure, which DFT may not use (4 atoms): 11 s on 4 vCPUs (AMD EPYC).", "Our DFT code, r²SCAN single point, 9 runs: from 7 s (4 atoms, 144 k-points, spin-polarised) to 31 s (16 atoms, 200 k-points, spin-polarised, light settings) on 4 vCPUs (AMD EPYC), summing to 2.1 min.", "Our DFT code, r²SCAN single point, 4 runs (spin-polarised): from 8 s (8 atoms, 500 k-points, light settings) to 17 s (16 atoms, 216 k-points, light settings) on 16 vCPUs (AMD EPYC), summing to 54 s.", "Our DFT code, r²SCAN relaxation (4 atoms, 800 k-points, spin-polarised, 4 steps): 15 s on 4 vCPUs (AMD EPYC).", "Our DFT code, r²SCAN relaxation, 3 runs (spin-polarised): from 13 s (4 atoms, 3,888 k-points, 4 steps) to 21 s (8 atoms, 810 k-points, 4 steps) on 16 vCPUs (AMD EPYC), summing to 47 s.", "Our DFT code, r²SCAN single point with band energies (4 atoms, 3,888 k-points, bands at 301 k-points, spin-polarised): 13 s on 16 vCPUs (AMD EPYC).", "Our DFT code, r²SCAN single point with density of states (4 atoms, 15×15×15 k-mesh, spin-polarised): 11 s on 16 vCPUs (AMD EPYC).", "Our DFT code, r²SCAN+SOC single point with density of states (4 atoms, 15×15×15 k-mesh): 97 s on 16 vCPUs (AMD EPYC).", "Together these used 69 vCPU-minutes."]}}